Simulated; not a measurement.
{"formula": "C6H11Cl2N3O10", "space_group": "P-1", "property": "electric field gradients and quadrupole couplings", "method": {"name": "r²SCAN+rVV10", "program": "dft", "known_error": "In our tests on 74 crystals, 83 quadrupole couplings of various elements lay typically 10% from the measured ones, and within 25% four times in five, though small ones can be far off."}, "notes": ["The gradients are for atoms at rest. Vzz is the tensor's principal value of largest size. A coupling is the size of eQVzz/h, for the isotope's tabulated quadrupole moment Q (Stone, IAEA, INDC(NDS)-0833, 2021). A site's number counts its element's sites in the structure's order.", "Our tests had no ²H, and no ¹⁴N in a molecule. Where water or a CH₃, NH₃ or NH₄ group turns, a measured coupling is an average, and can be far smaller.", "The remaining notes are on the crystal's structure and ground state.", "In a crystal of molecules, the gap in r²SCAN+rVV10 was typically 35 to 45% narrower than by G₀W₀ in our tests."], "caution": "Some of these results are doubtful; see the notes after them.", "values": {"sites": {"C1": {"Vzz_1e21_V_per_m2": 3.43, "asymmetry": 0.26}, "C2": {"Vzz_1e21_V_per_m2": -3.84, "asymmetry": 0.84}, "C3": {"Vzz_1e21_V_per_m2": -2.61, "asymmetry": 0.53}, "C4": {"Vzz_1e21_V_per_m2": 2.91, "asymmetry": 0.51}, "C5": {"Vzz_1e21_V_per_m2": 4.59, "asymmetry": 0.09}, "C6": {"Vzz_1e21_V_per_m2": 3.31, "asymmetry": 0.27}, "H1": {"Vzz_1e21_V_per_m2": 2.81, "asymmetry": 0.04, "isotope": "2H", "quadrupole_coupling_size_MHz": 0.194, "highest_NQR_line_MHz": 0.148}, "H2": {"Vzz_1e21_V_per_m2": 2.72, "asymmetry": 0.13, "isotope": "2H", "quadrupole_coupling_size_MHz": 0.188, "highest_NQR_line_MHz": 0.147}, "H3": {"Vzz_1e21_V_per_m2": 2.68, "asymmetry": 0.06, "isotope": "2H", "quadrupole_coupling_size_MHz": 0.185, "highest_NQR_line_MHz": 0.142}, "H4": {"Vzz_1e21_V_per_m2": 3.64, "asymmetry": 0.11, "isotope": "2H", "quadrupole_coupling_size_MHz": 0.252, "highest_NQR_line_MHz": 0.196}, "H5": {"Vzz_1e21_V_per_m2": 3.94, "asymmetry": 0.09, "isotope": "2H", "quadrupole_coupling_size_MHz": 0.272, "highest_NQR_line_MHz": 0.21}, "H6": {"Vzz_1e21_V_per_m2": 2.73, "asymmetry": 0.09, "isotope": "2H", "quadrupole_coupling_size_MHz": 0.188, "highest_NQR_line_MHz": 0.146}, "H7": {"Vzz_1e21_V_per_m2": 2.11, "asymmetry": 0.13, "isotope": "2H", "quadrupole_coupling_size_MHz": 0.146, "highest_NQR_line_MHz": 0.114}, "H8": {"Vzz_1e21_V_per_m2": 2.84, "asymmetry": 0.03, "isotope": "2H", "quadrupole_coupling_size_MHz": 0.196, "highest_NQR_line_MHz": 0.149}, "H9": {"Vzz_1e21_V_per_m2": 2.79, "asymmetry": 0.09, "isotope": "2H", "quadrupole_coupling_size_MHz": 0.193, "highest_NQR_line_MHz": 0.149}, "H10": {"Vzz_1e21_V_per_m2": 2.99, "asymmetry": 0.27, "isotope": "2H", "quadrupole_coupling_size_MHz": 0.207, "highest_NQR_line_MHz": 0.169}, "H11": {"Vzz_1e21_V_per_m2": 2.37, "asymmetry": 0.13, "isotope": "2H", "quadrupole_coupling_size_MHz": 0.164, "highest_NQR_line_MHz": 0.128}, "O1": {"Vzz_1e21_V_per_m2": -14.6, "asymmetry": 0.22, "isotope": "17O", "quadrupole_coupling_size_MHz": 9.03, "highest_NQR_line_MHz": 2.68}, "O2": {"Vzz_1e21_V_per_m2": 19.6, "asymmetry": 0.09, "isotope": "17O", "quadrupole_coupling_size_MHz": 12.2, "highest_NQR_line_MHz": 3.64}, "O3": {"Vzz_1e21_V_per_m2": 19.5, "asymmetry": 0.08, "isotope": "17O", "quadrupole_coupling_size_MHz": 12.1, "highest_NQR_line_MHz": 3.63}, "O4": {"Vzz_1e21_V_per_m2": 19.3, "asymmetry": 0.04, "isotope": "17O", "quadrupole_coupling_size_MHz": 11.9, "highest_NQR_line_MHz": 3.58}, "O5": {"Vzz_1e21_V_per_m2": -12.9, "asymmetry": 0.85, "isotope": "17O", "quadrupole_coupling_size_MHz": 7.99, "highest_NQR_line_MHz": 2.16}, "O6": {"Vzz_1e21_V_per_m2": 19.6, "asymmetry": 0.02, "isotope": "17O", "quadrupole_coupling_size_MHz": 12.1, "highest_NQR_line_MHz": 3.64}, "O7": {"Vzz_1e21_V_per_m2": 19.9, "asymmetry": 0.07, "isotope": "17O", "quadrupole_coupling_size_MHz": 12.3, "highest_NQR_line_MHz": 3.69}, "O8": {"Vzz_1e21_V_per_m2": 19.8, "asymmetry": 0.07, "isotope": "17O", "quadrupole_coupling_size_MHz": 12.2, "highest_NQR_line_MHz": 3.67}, "O9": {"Vzz_1e21_V_per_m2": 19.3, "asymmetry": 0.04, "isotope": "17O", "quadrupole_coupling_size_MHz": 12.0, "highest_NQR_line_MHz": 3.58}, "O10": {"Vzz_1e21_V_per_m2": 19.4, "asymmetry": 0.01, "isotope": "17O", "quadrupole_coupling_size_MHz": 12.0, "highest_NQR_line_MHz": 3.6}, "N1": {"Vzz_1e21_V_per_m2": 2.03, "asymmetry": 0.27, "isotope": "14N", "quadrupole_coupling_size_MHz": 1.0, "highest_NQR_line_MHz": 0.82}, "N2": {"Vzz_1e21_V_per_m2": -11.4, "asymmetry": 0.82, "isotope": "14N", "quadrupole_coupling_size_MHz": 5.66, "highest_NQR_line_MHz": 5.4}, "N3": {"Vzz_1e21_V_per_m2": 7.71, "asymmetry": 0.17, "isotope": "14N", "quadrupole_coupling_size_MHz": 3.81, "highest_NQR_line_MHz": 3.01}, "Cl1": {"Vzz_1e21_V_per_m2": 0.82, "asymmetry": 0.76, "Vzz_axis": "at 78° to its shortest bond (to O)", "isotope": "35Cl", "quadrupole_coupling_size_MHz": 1.63, "highest_NQR_line_MHz": 0.889}, "Cl2": {"Vzz_1e21_V_per_m2": 0.64, "asymmetry": 0.57, "Vzz_axis": "at 74° to its shortest bond (to O)", "isotope": "35Cl", "quadrupole_coupling_size_MHz": 1.26, "highest_NQR_line_MHz": 0.664}}}, "structure": {"cell": {"a": 7.251, "b": 8.244, "c": 10.907, "alpha": 81.34, "beta": 89.41, "gamma": 74.74}, "sites": [["C", "2i", 0.0458, 0.2158, 0.4859], ["C", "2i", 0.0911, 0.6761, 0.4533], ["C", "2i", 0.1297, 0.2983, 0.7105], ["C", "2i", 0.142, 0.3603, 0.8314], ["C", "2i", 0.2264, 0.1466, 0.5411], ["C", "2i", 0.27, 0.1886, 0.6545], ["H", "2i", 0.0096, 0.1871, 0.3972], ["H", "2i", 0.1494, 0.5661, 0.2959], ["H", "2i", 0.2372, 0.62, 0.487], ["H", "2i", 0.2078, 0.7618, 0.0164], ["H", "2i", 0.2173, 0.7281, 0.88], ["H", "2i", 0.2366, 0.3056, 0.0783], ["H", "2i", 0.2836, 0.4839, -0.0017], ["H", "2i", 0.3338, 0.0606, 0.495], ["H", "2i", 0.4121, 0.1366, 0.696], ["H", "2i", 0.4153, 0.1914, 0.8822], ["H", "2i", 0.4654, 0.3096, 0.0409], ["O", "2i", 0.0085, 0.468, 0.8641], ["O", "2i", 0.0847, 0.8905, 0.1284], ["O", "2i", 0.0891, 0.1661, 0.1628], ["O", "2i", 0.252, 0.9244, 0.3042], ["O", "2i", 0.2859, 0.6934, 0.9596], ["O", "2i", 0.2847, 0.6436, 0.7086], ["O", "2i", 0.3696, 0.9799, 0.1024], ["O", "2i", 0.3952, 0.4988, 0.2268], ["O", "2i", 0.4667, 0.3637, 0.4348], ["O", "2i", 0.5094, 0.802, 0.7273], ["N", "2i", 0.0449, 0.6384, 0.345], ["N", "2i", 0.3055, 0.2914, 0.8988], ["N", "2i", 0.3218, 0.3501, 0.0121], ["Cl", "2i", 0.1989, 0.9895, 0.1759], ["Cl", "2i", 0.4828, 0.6471, 0.6926]], "relaxed_in": "r²SCAN+rVV10", "starting_structure": "a measured one from the Crystallography Open Database"}, "ground_state": {"method": "r²SCAN+rVV10", "program": "dft", "energy_above_hull_meV_per_atom": 677, "magnetic_order": "none"}, "notes_on_the_results": {"notes": ["By Löwdin's projections, Cl1's p orbital along the axis of Vzz holds 1.01 electrons, and the two across it 1.01 each on average; Cl2's p orbital along the axis of Vzz holds 1.01 electrons, and the two across it 1.01 each on average. These counts move charge from anions to cations, so they compare only between sites with like neighbours, and to about 0.03 electron. In our tests an imbalance of under 0.2 electron followed the gradient poorly.", "Where the asymmetry is near 1, Vzz's sign and axis say little."]}, "run_times": {"this_property": ["r²SCAN+rVV10 single point with electric field gradients (64 atoms, 64 k-points): 30 s on 16 vCPUs (AMD EPYC).", "r²SCAN+rVV10 single point (64 atoms, 64 k-points): 38 s on 16 vCPUs (AMD EPYC).", "Together these used 18 vCPU-minutes."]}}